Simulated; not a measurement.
{"formula": "Ba4SeS3", "space_group": "P2/m", "property": "effective masses", "method": {"name": "r²SCAN+rVV10 without spin–orbit coupling or phonons, as the bare bands' conductivity masses, averaged over each edge's carriers at 300 K", "program": "The DFT code and BoltzTraP2 26.3.1", "known_error": "In our tests against HSE06 with spin–orbit coupling, r²SCAN's mean masses were 8% off for the electrons of 12 semiconductors and 13% off for the holes of nine, which were mostly too light."}, "notes": ["A carrier's mass is the harmonic mean over directions.", "The distance to the next band is the least at one k-point, among the states within 0.1 eV of the edge.", "Coordinates of k are in the reciprocal axes of the conventional cell.", "The remaining notes are on the crystal's structure and ground state.", "The gap in r²SCAN+rVV10 is typically 20 to 30% too narrow, by our tests."], "caution": "The crystal's structure or ground state is in some doubt; see the notes after the results.", "structure": {"cell": {"a": 7.65, "b": 4.412, "c": 7.815, "beta": 90.03}, "sites": [["Ba", "2m", 0.3375, 0, 0.2501], ["Ba", "2n", 0.1704, 0.5, 0.7427], ["Se", "1a", 0, 0, 0], ["S", "1c", 0, 0, 0.5], ["S", "1e", 0.5, 0.5, 0], ["S", "1h", 0.5, 0.5, 0.5]], "relaxed_in": "r²SCAN+rVV10", "starting_structure": "a calculated one from the Open Quantum Materials Database"}, "values": {"electron_mass_mₑ": 0.61, "electron_masses_by_direction_mₑ": {"along c": 0.43, "along b": 0.75, "along a": 0.79}, "electron_density_of_states_mass_mₑ": 1.1, "effective_density_of_conduction_states_at_300_K_per_cm3": 2.8e+19, "conduction_bottom_at": "zone-boundary point k = (0.5, 0.5, 0)", "distance_to_the_next_conduction_band_eV": 0.01, "hole_mass_mₑ": 0.57, "hole_masses_by_direction_mₑ": {"along c": 0.24, "along b": 1.6, "along a": 2.0}, "hole_density_of_states_mass_mₑ": 0.82, "effective_density_of_valence_states_at_300_K_per_cm3": 1.9e+19, "valence_top_at": "Γ", "distance_to_the_next_valence_band_eV": 0.26}, "ground_state": {"method": "r²SCAN+rVV10", "program": "dft", "energy_above_hull_meV_per_atom": 71, "magnetic_order": "none"}, "notes_on_the_results": {"notes": ["The conduction band comes within 0.02 eV of its bottom at Γ too.", "The remaining notes are on the crystal's structure and ground state.", "Another structure of this formula, one from Alexandria in space group Cmmm, lies 66 meV per atom below the crystal."]}, "run_times": {"this_property": ["r²SCAN+rVV10 single point with band energies, 6 runs (8 atoms, 45 k-points): from 7 s (bands at 64 k-points) to 13 s (bands at 320 k-points) on 16 vCPUs (AMD EPYC), summing to 55 s.", "BoltzTraP2, band interpolation and Boltzmann transport (8 atoms, 4 bands, 779 irreducible k-points): 31 s on 4 vCPUs (AMD EPYC).", "Together these used 17 vCPU-minutes."]}}